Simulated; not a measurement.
{"formula": "Ba4CoNbO8", "space_group": "Cmmm", "property": "surface energy and band edges", "of": {"face": "(1 1 1)", "termination": "O, with 2 Ba at 0.49 Å beneath it as cut"}, "method": {"name": "r²SCAN+U (U = 2.3 eV on Co) on a slab", "program": "dft", "known_error": "Magnets with a gap are untested, and on ten faces of other crystals ionisation energies were on average 0.8 eV too low in r²SCAN and 0.4 eV off in HSE06, and up to 1.7 and 1.1 too low. No slab in those tests had a U."}, "notes": ["The slab was started in the crystal's magnetic order, and no other was tried at the face.", "The moments are sizes, for each element's outermost atoms, however deep those lie. Each is within a sphere whose radius is about 0.4 of its atom's shortest bond, so a change in that bond at the face changes the value by that alone.", "The cut parts a slightly buckled plane of atoms, and a face that ends in the whole plane can have very different values.", "The cut breaks 28.3 Ba–O (2.78 to 2.91 Å) and 3.5 Co–O (2.12 Å) bonds per nm², for the two new faces together.", "In the slab's middle, the orbitals that have a U started from the crystal's own filling. Near its faces they went on from a thinner slab's, which had started from that too. The free atoms were slightly shaken. The outer ions' other fillings weren't searched, and one may lie lower.", "The slab is bare and stoichiometric. A learned potential (PET-OMat) chose its cut and starting positions, from which r²SCAN+U relaxed it, with its middle held. A reconstruction may have been missed.", "The remaining notes are on the crystal's structure and ground state.", "In our tests on oxides, the gap in r²SCAN with a U missed measured ones by 0.5 eV on average, and was about as often too wide as too narrow.", "r²SCAN+U can choose the wrong magnetic order, or give one to a crystal that really has none."], "values": {"surface_energy_J_per_m2": 0.84, "ionisation_energy_eV": 3.67, "electron_affinity_eV": 1.9, "gap_at_face_eV": 1.77, "tensile_surface_stress_averaged_over_directions_N_per_m": 0.6, "outer_atoms_move_out_from_slab_middle_A": {"O": -0.03}, "moment_within_spheres_of_topmost_atoms_μB": {"Co": 2.8}, "their_moment_within_spheres_in_the_crystal_μB": {"Co": 2.96}}, "structure": {"cell": {"a": 5.811, "b": 13.151, "c": 5.798}, "sites": [["Ba", "4i", 0, 0.3558, 0], ["Ba", "4j", 0, 0.1421, 0.5], ["Co", "2a", 0, 0, 0], ["Nb", "2c", 0.5, 0, 0.5], ["O", "4i", 0, 0.1466, 0], ["O", "4j", 0, 0.346, 0.5], ["O", "8o", 0.2589, 0, 0.2577]], "relaxed_in": "r²SCAN+U (U = 2.3 eV on Co)", "starting_structure": "a calculated one, made by putting other elements into a structure from the Materials Project or the Crystallography Open Database and relaxing it with the learned potential PET-OMat", "slab": {"atoms": 140, "thickness_A": 19.6, "surface_cell": {"a": 7.19, "b": 15.93, "gamma": 99.0}}}, "ground_state": {"method": "r²SCAN+U", "program": "dft", "energy_above_hull_meV_per_atom": 0, "magnetic_order": "antiferromagnetic", "kind_of_order_is_decided_in_this_method": false}, "notes_on_the_results": {"notes": ["A calculation of the band edges in HSE06 failed."]}, "run_times": {"this_property": ["The learned potential PET-OMat, first guess at the structure, which DFT may not use (28 atoms): 7 s on 4 vCPUs (Intel Xeon).", "The learned potential PET-OMat, screening and relaxations of candidate slabs, 4 runs: from 60 s (at most 96 atoms, 1 face) to 3.8 min (at most 200 atoms, 6 faces) on 16 vCPUs (AMD EPYC), summing to 9.5 min.", "r²SCAN+U relaxation in a fixed cell, 9 runs (spin-polarised): from 70 s (28 atoms, 32 k-points, 7 steps) to 14 min (140 atoms, 6 k-points, cell with vacuum, 6 steps) on 16 vCPUs (Intel Xeon), summing to 43 min.", "r²SCAN+U single point, 2 runs (28 atoms, spin-polarised): 81 s (32 k-points) and 88 s (30 k-points) on 4 vCPUs (Intel Xeon).", "r²SCAN+U single point, 10 runs (spin-polarised): from 35 s (28 atoms, 42 k-points) to 9.6 min (140 atoms, 6 k-points, cell with vacuum) on 16 vCPUs (Intel Xeon), summing to 28 min.", "r²SCAN+U single point with band energies, 3 runs (spin-polarised, cell with vacuum): from 6.0 min (84 atoms, 8 k-points, bands at 22 k-points) to 25 min (140 atoms, 6 k-points, bands at 17 k-points) on 16 vCPUs (Intel Xeon), summing to 40 min.", "r²SCAN+U single point with band energies (28 atoms, 24 k-points, bands at 1 k-point, spin-polarised): 68 s on 4 vCPUs (Intel Xeon).", "HSE06 single point with band energies (28 atoms, 24 k-points, bands at 7 k-points, spin-polarised): 2.1 min on 16 vCPUs (Intel Xeon).", "HSE06 single point, unfinished, 2 runs (56 atoms, spin-polarised, cell with vacuum): 10 h (6 k-points) and 10 h (4 k-points) on 16 vCPUs (Intel Xeon).", "HSE06 single point, with its SCF unconverged (56 atoms, 4 k-points, spin-polarised, cell with vacuum): 23 min on 16 vCPUs (Intel Xeon).", "HSE06 single point, with its SCF unconverged, 2 runs (84 atoms, 2 k-points, spin-polarised, cell with vacuum): 22 to 29 min each on 32 vCPUs (Intel Xeon).", "Together these used 386 vCPU-hours.", "These runs were for 3 cuts of its faces together."]}}